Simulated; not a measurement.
{"formula": "VFeNi6", "space_group": "P4/mmm", "property": "plasma frequency and Fermi velocity", "method": {"name": "r²SCAN", "program": "The DFT code and BoltzTraP2 26.3.1", "known_error": "In our tests on 28 metals, its plasma frequencies missed the measured ones by 13% in the median and were mostly too high, most of all in the magnets Fe and FeSn, at 1.7 and 2.6 times the measured."}, "notes": ["BoltzTraP2 interpolated the bands from 784 irreducible k-points. The sums over the Fermi surface are at 300 K, without spin–orbit coupling. The plasma frequency is Drude's, unscreened. All electrons are taken to have one mean free path λ, which isn't calculated. Correlations that make electrons heavier are left out.", "These are the figures of the magnetic order that is given, and can change much with that order.", "The remaining notes are on the crystal's structure and ground state.", "r²SCAN puts the magnetic metals Cr, Fe and Co too low in energy beside many of their compounds, so one that has been made can seem unstable, most of all where that element is among its competing phases.", "r²SCAN can give a metal moments that are too large, or that the real one lacks, and can choose the wrong order."], "values": {"plasma_frequency_eV": 2.13, "rms_fermi_velocity_1e5_m_per_s": 2.33, "resistivity_times_mean_free_path_1e-16_ohm_m2": 31.5, "lowest_plasma_frequency_eV": 1.56, "highest_plasma_frequency_eV": 2.36, "resistivity_times_mean_free_path_along_best_axis_1e-16_ohm_m2": 25.2, "resistivity_times_mean_free_path_along_worst_axis_1e-16_ohm_m2": 62.9}, "structure": {"cell": {"a": 3.515, "c": 7.029}, "sites": [["V", "1a", 0, 0, 0], ["Fe", "1b", 0, 0, 0.5], ["Ni", "1c", 0.5, 0.5, 0], ["Ni", "1d", 0.5, 0.5, 0.5], ["Ni", "4i", 0, 0.5, 0.2475]], "relaxed_in": "r²SCAN", "starting_structure": "a calculated one from the Alexandria database"}, "ground_state": {"method": "r²SCAN", "program": "dft", "energy_above_hull_meV_per_atom": 29, "magnetic_order": "antiferromagnetic"}, "notes_on_the_results": {"notes": ["The plasma frequency is 2.36 eV in the ab plane and 1.56 along c, with a root mean square of 2.13. On their own k-mesh, these sums have 0.35 states per eV and atom at the Fermi level.", "The resistivity times λ is 25.2 × 10⁻¹⁶ Ω m² in the ab plane and 62.9 along c, with a harmonic mean of 31.5."]}, "run_times": {"this_property": ["r²SCAN single point with band energies, 13 runs (16 atoms, 512 k-points, spin-polarised): from 31 s (bands at 128 k-points) to 62 s (bands at 262 k-points) on 16 vCPUs (AMD EPYC), summing to 11 min.", "BoltzTraP2, band interpolation and Boltzmann transport, 4 runs (16 atoms): from 5 s (30 bands, 308 irreducible k-points) to 10 s (28 bands, 784 irreducible k-points) on 4 vCPUs (AMD EPYC), summing to 31 s.", "Together these used 2.9 vCPU-hours."]}}